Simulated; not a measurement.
{"formula": "CuMn2O4", "space_group": "Imma", "property": "refractive index and optical absorption", "method": {"name": "r²SCAN+U by independent particles, moved to HSE06's gap, without excitons, local fields, phonons or spin–orbit coupling", "program": "dft", "known_error": "We have no test on magnets, and in our tests on 54 other crystals with direct gaps over 1.2 eV, it missed the refractive index measured below the gap by 3% on average."}, "notes": ["HSE06 can hold up moments and open a false gap in a compound that is really a metal, as many with one d electron or a mixed valence are.", "The onsets share the error of HSE06's gap. In our tests on 44 magnetic insulators of 3d metals, HSE06 missed the measured gap, mostly an edge of absorption, by 0.7 eV on average, and was usually too wide.", "Coordinates of k are in the reciprocal axes of the conventional cell.", "The remaining notes are on the crystal's structure and ground state.", "r²SCAN binds monovalent Cu in oxides too weakly against divalent Cu and the metal, by about 0.1 eV for each Cu atom in our test against measurement. So it makes Cu₂O unstable against CuO and Cu, though the real one is stable.", "r²SCAN+U can choose the wrong magnetic order, or give one to a crystal that really has none."], "caution": "Some of these results are doubtful; see the notes after them.", "structure": {"cell": {"a": 5.7, "b": 5.774, "c": 9.13}, "sites": [["Cu", "4c", 0.25, 0.25, 0.25], ["Mn", "4a", 0, 0, 0], ["Mn", "4e", 0, 0.25, 0.649], ["O", "8h", 0, 0.0232, 0.2117], ["O", "8i", 0.2231, 0.25, 0.9901]], "relaxed_in": "r²SCAN+U (U = 1.7 eV on Mn)", "starting_structure": "a calculated one from the Materials Project"}, "values": {"refractive_index_at_long_wavelengths": 2.53, "electronic_permittivity": 6.42, "refractive_index_at_589_nm": 3.05, "refractive_index_at_589_nm_by_polarisation": {"along a": 2.99, "along b": 2.86, "along c": 3.28}, "birefringence_at_long_wavelengths": 0.036, "birefringence_at_589_nm": 0.423, "abbe_number": null, "onset_of_direct_absorption_at_1_per_μm_eV": 2.04, "onset_above_band_gap_eV": 0.5, "onset_of_direct_absorption_at_10_per_μm_eV": 2.56, "direct_absorption_at_589_nm_per_μm": 3.6, "efficiency_of_an_ideal_solar_cell_0.5_μm_thick_by_direct_absorption_percent": 15.7}, "ground_state": {"method": "r²SCAN+U", "program": "dft", "energy_above_hull_meV_per_atom": 37, "magnetic_order": "ferrimagnetic"}, "notes_on_the_results": {"notes": ["Every transition is moved up by 1.20 eV, which makes the least direct gap 1.97 eV, as in HSE06. The band gap in HSE06 is 1.53 eV, and without phonons nothing is absorbed between the two.", "The transition across r²SCAN+U's least direct gap, at a point near k = (0.39, 0.38, 0), is forbidden or nearly so: its Kane energy 2|p|²/m is under 0.01 eV. No transition at that point up to 3.0 eV higher has a mean Kane energy of 1 eV.", "The polarisations' onsets lie close together: their spread, from where one reaches 1 per μm to where all do, is 0.04 eV.", "Up to 9 eV, the mean ε₂, smoothed by 0.1 eV, has peaks of 8.8 at 3.6 eV, 4.2 at 6.0 eV and 4.2 at 7.3 eV.", "Light of 589 nm lies above the direct gap, so the index there is the real part of a complex one, which we haven't tested and which can change fast with the wavelength. The mean index rises by 0.3641 from 656 to 486 nm, for an Abbe number of 5.6, which doesn't count, since the crystal absorbs at or near those wavelengths.", "Sunlight (AM1.5G) offers 27.8 mA/cm² above the band gap of 1.53 eV, of which a film 500 nm thick on a mirror, with no reflection at its front, absorbs 14.0 by direct transitions. With only the radiative loss of a perfect absorber with that gap, a film's efficiency would be 15.7%. With so indirect a gap a real film also absorbs with a phonon's help, as silicon does, and could be far more efficient. That is as uncertain as the absorption near the edge.", "The shift exceeds the gap that it corrects, so the strength of the absorption near the edge is uncertain. Where that absorption is strong, the index is uncertain too, even at long wavelengths. In a magnet one shift for all transitions is crude, and those within an ion's own shell, which colour many such crystals, are missing.", "The remaining notes are on the crystal's structure and ground state.", "Another structure of this formula, one from the Materials Project in space group Imma too but with its atoms arranged differently, lies 8 meV per atom below the crystal.", "The crystal has moments on Cu, which has no U, and in our tests on such compounds so narrow a gap in r²SCAN+U was typically a seventh of HSE06's."]}, "run_times": {"this_property": ["HSE06 single point with band energies (14 atoms, 48 k-points, bands at 5 k-points, spin-polarised): 54 s on 16 vCPUs (Intel Xeon).", "r²SCAN+U single point with independent-particle optics (14 atoms, 245 k-points, 136 bands, k·p interpolation between the k-points, spin-polarised): 71 s on 16 vCPUs (Intel Xeon).", "r²SCAN+U single point with independent-particle optics (14 atoms, 245 k-points, 1 k-point for the optics, 38 empty bands, spin-polarised): 40 s on 16 vCPUs (Intel Xeon).", "Together these used 44 vCPU-minutes."]}}